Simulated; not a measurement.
{"formula": "PdRhTe4", "space_group": "P2/m", "property": "Bader charges", "method": {"name": "r²SCAN+rVV10, with Bader's analysis of the density", "program": "our DFT code", "known_error": "In our tests on over 100 crystals, our DFT code's and VASP's mean charges of an element differed by 0.01 e in the median, and by about 0.3 e at most, in perchlorates, where our DFT code's match a calculation with all the electrons."}, "notes": ["A Bader charge is not an oxidation state: in a salt it's usually smaller, and in an alloy it also counts how the atoms share the space.", "Our own script averages the atoms' charges, and gives any maximum of the density on a bond between two like atoms of a non-metal or metalloid to those atoms.", "Electrons between the atoms, as in an electride, count as an atom's unless the density has a maximum there.", "The values leave out spin–orbit coupling."], "structure": {"cell": {"a": 5.249, "b": 4.007, "c": 6.938, "beta": 90.92}, "sites": [["Pd", "1a", 0, 0, 0], ["Rh", "1f", 0, 0.5, 0.5], ["Te", "2m", 0.2606, 0, 0.3476], ["Te", "2n", 0.2528, 0.5, 0.8319]], "relaxed_in": "r²SCAN+rVV10", "starting_structure": "a calculated one from the Alexandria database"}, "values": {"mean_charges_e": {"Pd": -0.18, "Rh": -0.2, "Te": 0.09}, "mean_basin_volumes_Å3": {"Pd": 18.3, "Rh": 17.8, "Te": 27.5}}, "ground_state": {"method": "r²SCAN+rVV10", "program": "our DFT code", "energy_above_hull_meV_per_atom": 3, "magnetic_order": "none"}, "run_times": {"this_property": ["Our DFT code, r²SCAN+rVV10 single point with Bader charges (6 atoms, 576 k-points): 13 s on 16 vCPUs (AMD EPYC)."]}}